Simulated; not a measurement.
{"formula": "LaCu4Ga", "space_group": "Cmmm", "property": "relaxed structure and formation energy", "method": {"name": "r²SCAN", "program": "dft", "known_error": "On alloys and other crystals with few anions or none in our tests, it missed measured formation enthalpies by 0.05 eV per atom and volumes by 1.5% on average. Its competing phases and elements may have used one too. Put on one zero, their energies agreed within 0.13 meV per atom in nine of ten, but about one magnetic run in fifty ended in another state."}, "notes": ["A learned potential took the relaxation's first steps, and DFT finished it. No distortion of lower symmetry was looked for, except any that an order of spins or orbitals brings, so the crystal may be unstable against one.", "The hull is built from a list of measured and predicted phases of these elements, in the same method. Most of those were relaxed by a learned potential and then loosely by DFT, which in a few left the potential's cell as it was.", "In our tests the cohesive energies of 22 transition metals missed by 0.4 eV per atom on average, and a compound carries its elements' errors in proportion.", "The states at the Fermi level are averaged over about 0.1 eV.", "A label such as Cu1 counts that element's sites, in the structure's order.", "The formation energy is relative to double hcp La, fcc Cu and α-Ga.", "Our list of phases has no other structure of this formula, so none was compared."], "structure": {"cell": {"a": 5.219, "b": 8.916, "c": 4.154}, "sites": [["La", "2a", 0, 0, 0], ["Cu", "4f", 0.25, 0.25, 0.5], ["Cu", "4i", 0, 0.3309, 0], ["Ga", "2c", 0.5, 0, 0.5]], "relaxed_in": "r²SCAN", "before_relaxation": {"source": "a calculated one, made by putting other elements into a structure from the Materials Project or the Crystallography Open Database and relaxing it with the learned potential PET-OMat", "space_group": "Cmmm", "cell": {"a": 5.275, "b": 9.005, "c": 4.165}, "sites": [["La", "2a", 0, 0, 0], ["Cu", "4f", 0.25, 0.25, 0.5], ["Cu", "4i", 0, 0.3311, 0], ["Ga", "2c", 0.5, 0, 0.5]]}}, "values": {"formation_energy_eV_per_atom": -0.274, "energy_above_hull_meV_per_atom": 8, "cohesive_energy_eV_per_atom": 4.0, "band_gap_eV": 0.0, "states_at_fermi_level_per_eV_per_atom": 0.48, "unenhanced_sommerfeld_coefficient_mJ_per_K2_per_mol_of_atoms": 1.13, "density_g_per_cm3": 7.95, "volume_Å3_per_atom": 16.11, "magnetic_order": "none", "dimensions_of_bonding": 3, "is_polar": false, "nearest_neighbours_Å": {"Cu–Cu": 2.56, "Cu–Ga": 2.57, "La–Cu": 2.95}, "neighbours": {"La": "14 Cu (2 at 2.95, 4 at 3.01 and 8 at 3.31 Å) and 4 Ga at 3.34 Å", "Cu1": "6 Cu (4 at 2.56 and 2 at 2.61 Å), 2 Ga at 2.58 Å and 4 La at 3.31 Å [icosahedron]", "Cu2": "7 Cu (4 at 2.56, 2 at 2.98 and 1 at 3.02 Å), 2 Ga at 2.57 Å and 3 La (1 at 2.95 and 2 at 3.01 Å)", "Ga": "8 Cu (4 at 2.57 and 4 at 2.58 Å) and 4 La at 3.34 Å [icosahedron]"}, "lowest_mixture_of_other_formulas": [{"formula": "LaCu13", "space_group": "Fm-3c", "share_of_atoms": 0.438, "formation_energy_eV_per_atom": -0.077, "structure_is_from": "the Materials Project"}, {"formula": "LaCu5", "space_group": "P6/mmm", "share_of_atoms": 0.312, "formation_energy_eV_per_atom": -0.137, "structure_is_from": "the Materials Project"}, {"formula": "LaGa2", "space_group": "P6/mmm", "share_of_atoms": 0.25, "formation_energy_eV_per_atom": -0.819, "structure_is_from": "the Materials Project"}], "energy_above_that_mixture_meV_per_atom": 8}, "notes_on_the_results": {"notes": ["The relaxed crystal is itself among the listed phases, one built by analogy with a form of CeCu₄Ga.", "No lower state came from starting with parallel spins."]}, "run_times": {"relaxation_and_ground_state": ["The learned potential PET-MAD, first guess at the structure, which DFT may not use (6 atoms): 13 s on 4 vCPUs (AMD EPYC).", "r²SCAN single point, 5 runs (6 atoms): from 8 s (96 k-points, spin-polarised) to 20 s (864 k-points) on 4 vCPUs, summing to 70 s.", "r²SCAN relaxation, 2 runs (6 atoms): 14 s (441 k-points, 6 steps) and 30 s (864 k-points, 5 steps) on 4 vCPUs.", "r²SCAN single point with band energies (6 atoms, 504 k-points, bands at 347 k-points): 24 s on 4 vCPUs (Intel Xeon Platinum 8259CL).", "Together these used 10 vCPU-minutes."]}}